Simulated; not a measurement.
{"formula": "C8H6Br3NO", "space_group": "Pca2_1", "property": "relaxed structure and formation energy", "method": {"name": "r²SCAN+rVV10", "program": "dft", "known_error": "On molecular and organic crystals with hydrogen in our tests, none with a Hubbard U, it put 14 formation energies 0.1 eV per atom below their measured enthalpies, and made volumes 5% too small, on average. Its competing phases and elements may have used any of our builds. Put on one zero, their energies agreed within 0.13 meV per atom in nine of ten, but about one magnetic run in fifty ended in another state."}, "notes": ["The hull is built from a list of measured and predicted phases of these elements, in the same method. Most of those were relaxed by a learned potential and then loosely by DFT, which in a few left the potential's cell as it was.", "The formation energy leaves out zero-point energy, which matters with so much hydrogen, and in our tests those of compounds rich in N–H bonds lay 0.06 to 0.19 eV per atom below their measured enthalpies.", "The cohesive energy is relative to free atoms, and not to free molecules.", "An organic compound can lie far above the hull and still keep, since its bonds change only over high barriers.", "The groups are judged by their atoms' distances, and leave out bonds to metals.", "A label such as C1 counts that element's sites, in the structure's order.", "The formation energy is relative to graphite, H₂ molecules, O₂ molecules, N₂ molecules and solid Br₂.", "Our list of phases has no other structure of this formula, so none was compared.", "In a crystal of molecules, the gap in r²SCAN+rVV10 was typically 35 to 45% narrower than by G₀W₀ in our tests."], "values": {"formation_energy_eV_per_atom": -0.075, "energy_above_hull_meV_per_atom": 301, "cohesive_energy_eV_per_atom": 4.69, "band_gap_eV": 3.07, "gap_is_direct": true, "least_direct_gap_eV": 3.07, "density_g_per_cm3": 2.34, "volume_Å3_per_atom": 13.88, "magnetic_order": "none", "covalent_groups_of_non_metals_per_formula_unit": {"C8H6Br3NO": 1}, "dimensions_of_bonding": 0, "is_polar": true, "nearest_neighbours_Å": {"H–N": 1.02, "C–H": 1.08, "C–O": 1.22, "C–C": 1.39, "C–Br": 1.94}, "neighbours": {"C1, C2, C3, C4 and C7": "1 H at 1.08 to 1.09 Å and 2 C at 1.39 Å (C–C–C 119 to 121°)", "C5": "1 O at 1.22 Å, 1 N at 1.34 Å (O–C–N 125°) and 1 C at 1.55 Å", "C6": "1 C at 1.55 Å and 3 Br (1 at 1.94, 1 at 1.95 and 1 at 1.96 Å)", "C8": "2 C at 1.39 Å and 1 N at 1.41 Å", "H1, H2, H3, H4 and H6": "1 C at 1.08 to 1.09 Å", "H5": "1 N at 1.02 Å, facing 1 O at 1.96 Å (N–H···O 158°)", "O": "1 C at 1.22 Å", "N": "1 H at 1.02 Å and 2 C at 1.34 and 1.41 Å (C–N–C 124°)", "Br1, Br2 and Br3": "1 C at 1.94 to 1.96 Å"}, "lowest_mixture_of_other_formulas": [{"formula": "C", "share_of_atoms": 0.412}, {"formula": "NH4Br3", "space_group": "Pnma", "share_of_atoms": 0.281, "formation_energy_eV_per_atom": -0.467, "structure_is_by_analogy": true}, {"formula": "(H3O)Br", "space_group": "R3m", "share_of_atoms": 0.175, "formation_energy_eV_per_atom": -0.827, "structure_is_from": "the Materials Project"}, {"formula": "NH4Br", "space_group": "P-43m", "share_of_atoms": 0.105, "formation_energy_eV_per_atom": -0.6, "structure_is_from": "the Materials Project"}, {"formula": "CO2", "space_group": "Pa-3", "share_of_atoms": 0.026, "formation_energy_eV_per_atom": -1.384, "structure_is_from": "the Materials Project"}], "energy_above_that_mixture_meV_per_atom": 301}, "structure": {"cell": {"a": 10.094, "b": 9.069, "c": 11.522}, "sites": [["C", "4a", 0.1318, 0.0954, 0], ["C", "4a", 0.1468, 0.2764, 0.4897], ["C", "4a", 0.1407, 0.2159, 0.074], ["C", "4a", 0.1571, 0.1563, 0.4157], ["C", "4a", 0.165, 0.5209, 0.17], ["C", "4a", 0.2041, 0.6567, 0.2443], ["C", "4a", 0.2317, 0.0656, 0.92], ["C", "4a", 0.2486, 0.3071, 0.5678], ["H", "4a", 0.0463, 0.0234, 0.0058], ["H", "4a", 0.0614, 0.3486, 0.4879], ["H", "4a", 0.0626, 0.239, 0.1354], ["H", "4a", 0.0784, 0.1338, 0.354], ["H", "4a", 0.1398, 0.4603, 0.6612], ["H", "4a", 0.2232, 0.9723, 0.8617], ["O", "4a", 0.0501, 0.5061, 0.1384], ["N", "4a", 0.2346, 0.4311, 0.641], ["Br", "4a", 0.0506, 0.7326, 0.3258], ["Br", "4a", 0.1586, 0.6109, 0.8574], ["Br", "4a", 0.2327, 0.8066, 0.6349]], "relaxed_in": "r²SCAN+rVV10", "before_relaxation": {"source": "a measured one from the Crystallography Open Database", "space_group": "Pca2_1", "cell": {"a": 10.186, "b": 9.148, "c": 11.886}, "sites": [["C", "4a", 0.1479, 0.1043, 0], ["C", "4a", 0.1483, 0.2891, 0.4905], ["C", "4a", 0.1505, 0.2176, 0.0755], ["C", "4a", 0.162, 0.169, 0.4164], ["C", "4a", 0.1672, 0.5181, 0.1718], ["C", "4a", 0.1998, 0.6556, 0.2435], ["C", "4a", 0.244, 0.077, 0.9264], ["C", "4a", 0.2439, 0.3139, 0.5683], ["H", "4a", 0.0753, 0.0427, 0.0001], ["H", "4a", 0.0753, 0.35, 0.486], ["H", "4a", 0.0847, 0.2297, 0.129], ["H", "4a", 0.101, 0.1557, 0.3589], ["H", "4a", 0.1579, 0.4526, 0.6689], ["H", "4a", 0.2425, 0.993, 0.8827], ["O", "4a", 0.0511, 0.5008, 0.1442], ["N", "4a", 0.2341, 0.4331, 0.6415], ["Br", "4a", 0.0503, 0.7263, 0.3224], ["Br", "4a", 0.1668, 0.6121, 0.8577], ["Br", "4a", 0.2294, 0.8012, 0.6454]]}}, "measured": ["Measured at 299 K: a = 10.186 Å, b = 9.148 Å and c = 11.886 Å (Gowda et al., Acta Crystallographica E, 2009; COD 2223056). The relaxed volume is 4.8% smaller. In the measured cell, the relaxed fractional coordinates put every atom but H within 0.19 Å of its measured place, and every H within 0.36 Å. A measured place of H is often rough, above all where it was found with X-rays, which hardly see H and put it too near the atom that it is bonded to. One C atom's 2 nearest Br in the measured crystal lie at a mean of 1.91 Å, and in the relaxed one the same atoms lie at a mean of 1.95 Å. Either the calculation or the measurement may be at fault, since published coordinates are often much less sure than the cell."], "notes_on_the_results": {"notes": ["DFT reaches this structure both by itself and after a learned potential has taken the relaxation's first steps. No distortion of lower symmetry was looked for, except any that an order of spins or orbitals brings, so the crystal may be unstable against one.", "The strongest bonds, judged by their lengths, form separate C₈H₆ONBr₃ groups, and the shortest contact between those is H–O at 1.96 Å. Between atoms other than H it is O–N at 2.93 Å.", "No moments survive from a start with parallel spins.", "The band gap is direct, at Γ."]}, "run_times": {"relaxation_and_ground_state": ["The learned potential PET-MAD, first guess at the structure, which DFT may not use (76 atoms): 32 s on 4 vCPUs (Intel Xeon).", "r²SCAN+rVV10 single point, 2 runs (76 atoms, spin-polarised): 25 s (8 k-points) and 32 s (12 k-points) on 16 vCPUs (Intel Xeon).", "r²SCAN+rVV10 relaxation, 3 runs (76 atoms): from 28 s (8 k-points, 12 steps) to 44 s (8 k-points, 14 steps) on 16 vCPUs, summing to 1.9 min.", "r²SCAN+rVV10 single point with band energies, 2 runs (76 atoms, 12 k-points): 14 s (bands at 4 k-points) and 53 s (bands at 46 k-points) on 16 vCPUs (Intel Xeon).", "Together these used 65 vCPU-minutes."]}}